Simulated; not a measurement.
{"formula": "Rb3ZnSn4", "space_group": "Pmmn", "property": "Mössbauer parameters", "of": {"nucleus": "119Sn"}, "method": {"name": "r²SCAN", "program": "dft", "known_error": "In our tests its isomer shifts missed 27 measured ones by 0.12 mm/s on average, and its splittings were typically a quarter off, and too large for tin(II)."}, "notes": ["The parameters are for atoms at rest. Velocities are for the γ ray of 23.87 keV. The splitting has the sign of eQVzz, for the excited level's tabulated quadrupole moment Q of −132 mb (Stone, IAEA, INDC(NDS)-0833, 2021). A site's number counts its element's sites in the structure's order.", "The isomer shift is against CaSnO₃ or SnO₂, from the density at the nucleus by a straight line that is fitted to the measured shifts of 27 sites. How well it ranks similar crystals hasn't been tested.", "Spin–orbit coupling is left out, which can move the gradients at and beside Sn. In our tests it moved some heavy elements' by next to nothing, and Bi's in Bi₂Se₃ by over half.", "Where the asymmetry is near 1, the signs and Vzz's axis say little."], "structure": {"origin_choice": 2, "cell": {"a": 7.219, "b": 13.531, "c": 6.36}, "sites": [["Rb", "2a", 0.25, 0.25, 0.05], ["Rb", "4e", 0.25, 0.0107, 0.6673], ["Zn", "2b", 0.25, 0.75, 0.8098], ["Sn", "4e", 0.25, 0.6339, 0.1632], ["Sn", "4f", 0.5262, 0.25, 0.5354]], "relaxed_in": "r²SCAN", "starting_structure": "a calculated one from the Alexandria database"}, "values": {"sites": {"Sn1": {"isomer_shift_mm_per_s": 2.3, "quadrupole_splitting_mm_per_s": 0.81, "Vzz_1e21_V_per_m2": -8.86, "asymmetry": 0.82, "Vzz_axis": "at 26° to its shortest bond (to Zn)"}, "Sn2": {"isomer_shift_mm_per_s": 2.35, "quadrupole_splitting_mm_per_s": -0.81, "Vzz_1e21_V_per_m2": 9.4, "asymmetry": 0.53, "Vzz_axis": "at 66° to its shortest bond (to Zn)"}}, "mean_isomer_shift_mm_per_s": 2.33}, "ground_state": {"method": "r²SCAN", "program": "dft", "energy_above_hull_meV_per_atom": 31, "magnetic_order": "none"}, "notes_on_the_results": {"notes": ["At Sn2, a coarser mesh of k-points changes the quadrupole splitting by 0.05 mm/s.", "By Löwdin's projections, Sn1's valence shell holds 1.65 s and 3.02 p electrons, of which the p orbital along the axis of Vzz holds 1.11 electrons, and the two across it 0.95 each on average; Sn2's valence shell holds 1.66 s and 3.02 p electrons, of which the p orbital along the axis of Vzz holds 0.89 electrons, and the two across it 1.07 each on average. These counts move charge from anions to cations, so they compare only between sites with like neighbours, and to about 0.03 electron. In our tests an imbalance of under 0.2 electron followed the gradient poorly. In a few test crystals an s electron was worth about +3.6 mm/s of shift, and a p electron −0.4."]}, "run_times": {"this_property": ["r²SCAN single point with electric field gradients, 2 runs (16 atoms): 18 s (150 k-points) and 32 s (320 k-points) on 16 vCPUs (Intel Xeon).", "r²SCAN single point (16 atoms, 150 k-points): 22 s on 16 vCPUs (Intel Xeon).", "Together these used 19 vCPU-minutes."]}}